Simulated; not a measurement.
{"material": "amorphous SiO₂/largely crystalline HfO₂ with an oxide layer of 75% V and 25% Ca", "family": "dipole layers between amorphous silica and largely crystalline hafnia", "design": {"dopant": "Ca", "codopant": "V", "share": 75}, "added_cations_1e14_per_cm2": {"Ca": 1.81, "V": 5.44}, "method": "Learned potentials made this structure. NEP89 quenched the two films, and PET-MAD relaxed them, and then, with every mass set to 25 u, melted the middle of the stack at 5000 K, held it at 3200 K for 4.5 ps, cooled it to 1400 K in 9 ps and then to 100 K, and relaxed it. r²SCAN at 500 eV (PAW, Γ point, dipole correction) then relaxed it for up to 12 steps, towards 0.12 eV/Å. Atoms tagged 0 stayed where the potentials put them, and those tagged 2 moved as one body. The undoped stacks' and crystalline oxides' values were calculated beforehand in the DFT code, with the same PAW files. A threshold shift is the vacuum step of a blank, which is the same stack with a layer of HfO₂, less this stack's.", "check_against_measurements": "This method missed its check: for six elements, differences between mean shifts were 0.32 V off, where 0.25 was allowed and predicting no change gives 0.44. That supports a large change's direction, and not its size. The other quantities are unchecked. No measured shift was compared for Ca. No measured shift was compared for V.", "limits": "There is no silicon channel, gate metal or fixed charge, and the layer was put at the interface by hand. The potentials have no explicit long-range electrostatics. PET-MAD's energies favour large dipoles more than r²SCAN's do, so it probably exaggerates differences between layers. The slab's free faces can set its gap. The melt's height is fixed by an assumed volume for each oxide, which the added thickness mostly repeats.", "note": "This is one small glass. Its step scatters from glass to glass by 0.6 to 1.2 V, depending on the layer, so only the mean of many is a prediction. A state's shares are as the DFT code divides it among the atoms, and another division would give other shares.", "zero_of_the_shifts": "The blank only adds HfO₂ to HfO₂, which should shift nothing, yet its vacuum step lies 0.26 ± 0.05 V from that of the stack with no layer, for an unknown cause. So the zero of these shifts is unsure by about that much, and those from the blank were mostly more negative than the measured ones.", "threshold_shift_of_all_cells_V": {"mean": -0.392, "standard_error": 0.072, "cells": 125, "mean_from_the_stack_with_no_layer": -0.116}, "r2SCAN": {"vacuum_step_hafnia_less_silica_eV": -0.965, "slab_gap_eV": 1.756, "highest_filled_state_shares": {"O": 0.96, "Si": 0.0, "Hf": 0.04, "V": 0.0, "Ca": 0.0}, "lowest_empty_state_shares": {"O": 0.24, "Si": 0.02, "Hf": 0.0, "V": 0.74, "Ca": 0.0}, "threshold_shift_V": -0.33, "largest_force_left_eV_per_angstrom": 0.114, "dopants": {"Ca": {"effective_coordination_number": 5.78, "oxygen_bond_angstrom": 2.383, "share_of_its_oxygens_on_Si": 0.08, "share_of_its_oxygens_on_Hf": 0.5}, "V": {"effective_coordination_number": 3.89, "oxygen_bond_angstrom": 1.721, "share_of_its_oxygens_on_Si": 0.35, "share_of_its_oxygens_on_Hf": 0.3}}, "Si_O_Si_bridges": 44, "oxygens_on_one_Si": 8, "O_O_bonds": 0}, "structure_from_the_learned_potentials": {"cell_angstrom": [10.5, 10.5, 30.0], "elements": "O O Si O O O O Si O O O Si O O O Si O Si Si O O O O O O O Si O Si Si O O O Si O O Si O Si O Si O O O O Si O O Si O Si O O O O Si O O Si O O Si Si O O Si Si O Si Si O O O O Hf O O O O O O O O O Hf Hf O Hf Hf O O Hf O Hf O O O Hf O Hf Hf O O O O O O Hf Hf O O O Hf Hf O O Hf O Hf O O Hf O O O Hf O O O O Hf Hf O Hf O O O Hf O O O O Hf Hf V Ca O O V O O V V O O O O O O O V Ca O O O V O O O", "tags": "1000100110000110010010110010011010101111100110011111001110000100111100112212111222122212111221121121212122212211121212112222122111122211211121211111111111111111111111111", "positions_angstrom": [[6.466, 9.054, 10.052], [10.329, 9.98, 5.644], [3.38, 1.358, 6.347], [6.757, 5.049, 8.541], [0.48, 9.877, 10.291], [6.169, 8.656, 5.843], [4.841, 9.188, 8.026], [2.705, 6.067, 12.416], [5.861, 4.398, 13.652], [3.032, 5.545, 5.418], [8.821, 7.913, 5.72], [7.364, 7.682, 6.387], [7.902, 3.769, 6.572], [8.449, 7.28, 10.354], [2.966, 2.265, 10.508], [0.332, 0.782, 6.462], [10.494, 8.426, 7.752], [4.098, 2.113, 9.343], [10.331, 9.633, 8.841], [9.469, 2.91, 8.568], [0.612, 0.447, 12.623], [4.723, 3.605, 9.168], [5.756, 4.885, 10.992], [5.231, 0.937, 9.519], [10.488, 4.592, 6.864], [1.016, 7.548, 5.453], [10.04, 3.815, 9.861], [3.54, 8.05, 6.081], [9.413, 3.357, 7.007], [5.758, 5.511, 12.459], [8.875, 4.719, 10.594], [0.295, 0.471, 8.066], [0.425, 2.975, 10.939], [10.304, 8.426, 6.122], [4.322, 6.284, 12.631], [1.853, 0.997, 6.026], [4.741, 10.293, 12.324], [7.244, 6.218, 12.415], [1.932, 0.985, 13.399], [8.68, 0.62, 11.448], [1.975, 3.144, 11.483], [9.912, 2.078, 6.14], [6.963, 6.157, 6.083], [7.035, 2.678, 10.288], [0.703, 4.822, 9.302], [3.625, 4.202, 6.185], [1.872, 6.428, 7.584], [5.844, 2.408, 17.406], [7.782, 8.411, 9.424], [4.239, 9.62, 10.897], [6.197, 4.012, 9.732], [3.351, 0.374, 12.946], [3.558, 1.579, 7.954], [3.666, 2.724, 5.495], [6.013, 0.876, 12.084], [5.132, 9.809, 9.536], [5.267, 9.203, 13.397], [4.324, 0.111, 5.88], [2.386, 6.914, 6.1], [5.187, 4.408, 6.552], [7.48, 7.823, 7.986], [8.563, 6.102, 11.447], [4.714, 9.126, 6.424], [2.556, 3.998, 7.408], [0.516, 8.349, 14.411], [10.079, 10.225, 11.625], [7.38, 1.657, 11.583], [2.007, 2.556, 12.998], [6.7, 4.818, 6.929], [1.29, 4.928, 7.82], [9.834, 6.188, 12.472], [8.757, 9.658, 9.182], [6.42, 5.756, 24.517], [1.17, 8.51, 22.756], [2.721, 3.442, 19.257], [1.161, 5.782, 22.565], [2.983, 7.145, 20.778], [1.056, 2.236, 18.974], [1.725, 6.171, 13.716], [4.674, 8.512, 22.745], [4.672, 0.536, 22.56], [6.42, 0.506, 24.512], [9.935, 8.703, 12.202], [2.917, 5.757, 24.511], [9.922, 9.63, 23.054], [8.168, 1.793, 24.15], [2.894, 4.647, 20.92], [8.169, 7.042, 24.147], [1.17, 0.838, 20.475], [3.088, 1.863, 20.457], [8.256, 4.806, 19.028], [4.67, 1.794, 24.143], [4.668, 3.26, 22.754], [4.738, 0.495, 20.43], [6.361, 7.061, 20.266], [9.92, 8.194, 24.582], [4.149, 4.534, 16.017], [8.111, 0.697, 20.313], [6.418, 8.197, 24.569], [4.669, 5.977, 20.408], [4.669, 7.046, 24.138], [5.579, 7.23, 15.591], [6.417, 2.947, 24.578], [3.182, 2.467, 17.518], [1.166, 3.257, 22.754], [9.917, 5.752, 24.517], [8.176, 8.506, 22.756], [10.146, 8.878, 18.968], [9.915, 4.376, 23.047], [9.916, 2.945, 24.574], [6.724, 5.004, 17.214], [9.965, 4.699, 20.94], [8.035, 6.115, 20.542], [2.916, 4.378, 23.047], [10.029, 9.858, 20.804], [2.923, 8.196, 24.568], [2.965, 8.555, 19.323], [9.923, 0.504, 24.526], [9.915, 3.413, 19.275], [4.219, 7.061, 18.506], [2.917, 2.946, 24.574], [2.923, 9.629, 23.043], [8.175, 0.531, 22.569], [4.671, 5.782, 22.561], [9.663, 7.233, 20.164], [1.168, 1.793, 24.146], [2.924, 0.505, 24.511], [4.214, 10.08, 18.725], [4.624, 4.48, 18.893], [6.458, 9.969, 20.939], [6.578, 3.511, 19.009], [6.42, 4.378, 23.048], [8.166, 3.253, 22.754], [1.166, 7.044, 24.146], [9.822, 1.88, 20.706], [6.404, 4.563, 20.878], [8.167, 5.781, 22.565], [1.101, 6.116, 20.419], [1.397, 10.036, 18.942], [2.94, 9.825, 20.977], [1.165, 0.535, 22.565], [1.27, 7.526, 18.904], [6.426, 9.629, 23.043], [5.032, 5.991, 16.991], [4.462, 2.846, 16.427], [2.867, 0.309, 16.878], [2.501, 4.681, 11.584], [7.083, 2.403, 15.171], [0.139, 9.84, 15.279], [8.366, 4.745, 14.984], [1.513, 0.58, 14.954], [7.378, 3.595, 14.141], [5.09, 8.874, 15.162], [0.167, 9.402, 16.883], [1.159, 4.744, 18.985], [3.527, 9.016, 15.693], [9.686, 3.875, 17.178], [4.208, 1.74, 15.279], [1.874, 7.358, 11.701], [9.165, 10.492, 15.05], [8.564, 5.086, 16.816], [7.618, 0.771, 16.805], [8.466, 10.016, 18.702], [8.232, 2.222, 18.772], [9.169, 6.555, 17.047], [0.53, 7.395, 12.906], [6.012, 9.925, 16.025], [6.203, 1.871, 20.159], [7.915, 2.774, 12.679]]}, "structure_after_r2SCAN": {"cell_angstrom": [10.5, 10.5, 30.0], "elements": "O O Si O O O O Si O O O Si O O O Si O Si Si O O O O O O O Si O Si Si O O O Si O O Si O Si O Si O O O O Si O O Si O Si O O O O Si O O Si O O Si Si O O Si Si O Si Si O O O O Hf O O O O O O O O O Hf Hf O Hf Hf O O Hf O Hf O O O Hf O Hf Hf O O O O O O Hf Hf O O O Hf Hf O O Hf O Hf O O Hf O O O Hf O O O O Hf Hf O Hf O O O Hf O O O O Hf Hf V Ca O O V O O V V O O O O O O O V Ca O O O V O O O", "tags": "1000100110000110010010110010011010101111100110011111001110000100111100112212111222122212111221121121212122212211121212112222122111122211211121211111111111111111111111111", "positions_angstrom": [[6.492, 9.06, 10.044], [10.329, 9.98, 5.644], [3.38, 1.358, 6.347], [6.757, 5.049, 8.541], [0.5, 9.843, 10.281], [6.169, 8.656, 5.843], [4.841, 9.188, 8.026], [2.766, 6.062, 12.366], [6.018, 4.453, 13.649], [3.032, 5.545, 5.418], [8.821, 7.913, 5.72], [7.364, 7.682, 6.387], [7.902, 3.769, 6.572], [8.536, 7.325, 10.316], [2.944, 2.258, 10.478], [0.332, 0.782, 6.462], [10.494, 8.426, 7.752], [4.098, 2.111, 9.34], [10.331, 9.633, 8.841], [9.469, 2.91, 8.568], [0.69, 0.452, 12.598], [4.723, 3.605, 9.168], [5.8, 4.842, 11.007], [5.221, 0.93, 9.525], [10.488, 4.592, 6.864], [1.016, 7.548, 5.453], [10.043, 3.821, 9.855], [3.54, 8.05, 6.081], [9.413, 3.357, 7.007], [5.83, 5.532, 12.445], [8.879, 4.741, 10.566], [0.295, 0.471, 8.066], [0.424, 2.993, 10.948], [10.304, 8.426, 6.122], [4.376, 6.276, 12.6], [1.853, 0.997, 6.026], [4.811, 10.273, 12.312], [7.278, 6.298, 12.341], [2.019, 1.002, 13.35], [8.739, 0.602, 11.442], [1.987, 3.159, 11.46], [9.912, 2.078, 6.14], [6.963, 6.157, 6.083], [7.063, 2.654, 10.269], [0.71, 4.822, 9.301], [3.625, 4.202, 6.185], [1.872, 6.428, 7.584], [6.126, 2.241, 17.441], [7.81, 8.436, 9.405], [4.276, 9.585, 10.902], [6.213, 3.993, 9.728], [3.438, 0.408, 12.901], [3.558, 1.579, 7.954], [3.666, 2.724, 5.495], [6.079, 0.847, 12.064], [5.146, 9.8, 9.533], [5.322, 9.182, 13.386], [4.324, 0.111, 5.88], [2.386, 6.914, 6.1], [5.187, 4.408, 6.552], [7.48, 7.823, 7.986], [8.607, 6.139, 11.404], [4.714, 9.126, 6.424], [2.556, 3.998, 7.408], [0.659, 8.321, 14.395], [10.138, 10.22, 11.627], [7.434, 1.643, 11.567], [2.061, 2.577, 12.976], [6.7, 4.818, 6.929], [1.29, 4.928, 7.82], [9.881, 6.194, 12.428], [8.753, 9.703, 9.142], [6.784, 5.699, 24.433], [1.534, 8.453, 22.672], [3.073, 3.386, 19.184], [1.525, 5.726, 22.481], [3.345, 7.097, 20.691], [1.408, 2.172, 18.884], [1.784, 6.151, 13.666], [5.038, 8.455, 22.66], [5.036, 0.48, 22.475], [6.784, 0.449, 24.428], [10.013, 8.707, 12.226], [3.281, 5.701, 24.427], [10.286, 9.573, 22.97], [8.532, 1.736, 24.065], [3.254, 4.596, 20.835], [8.532, 6.985, 24.062], [1.528, 0.777, 20.399], [3.442, 1.808, 20.366], [8.6, 4.758, 18.901], [5.034, 1.738, 24.059], [5.032, 3.204, 22.67], [5.086, 0.436, 20.348], [6.719, 6.993, 20.197], [10.283, 8.138, 24.497], [4.487, 4.37, 15.937], [8.449, 0.643, 20.248], [6.781, 8.14, 24.484], [5.022, 5.93, 20.329], [5.033, 6.99, 24.054], [5.719, 7.109, 15.462], [6.781, 2.89, 24.494], [3.496, 2.42, 17.434], [1.529, 3.201, 22.669], [10.281, 5.696, 24.433], [8.54, 8.45, 22.672], [10.476, 8.821, 18.914], [10.279, 4.32, 22.962], [10.28, 2.888, 24.49], [7.03, 4.914, 17.118], [10.306, 4.638, 20.842], [8.391, 6.041, 20.458], [3.28, 4.321, 22.962], [10.399, 9.795, 20.73], [3.287, 8.14, 24.484], [3.324, 8.491, 19.22], [10.287, 0.448, 24.441], [10.266, 3.346, 19.186], [4.565, 6.976, 18.424], [3.281, 2.889, 24.489], [3.286, 9.572, 22.958], [8.539, 0.474, 22.484], [5.035, 5.725, 22.477], [10.01, 7.169, 20.086], [1.532, 1.736, 24.061], [3.288, 0.448, 24.426], [4.543, 10.042, 18.643], [4.965, 4.416, 18.812], [6.811, 9.913, 20.852], [6.916, 3.439, 18.95], [6.784, 4.321, 22.964], [8.53, 3.197, 22.67], [1.53, 6.987, 24.061], [10.182, 1.823, 20.618], [6.776, 4.499, 20.787], [8.531, 5.724, 22.48], [1.457, 6.06, 20.334], [1.738, 9.979, 18.853], [3.295, 9.764, 20.885], [1.529, 0.478, 22.48], [1.617, 7.474, 18.825], [6.79, 9.573, 22.959], [5.317, 5.859, 16.911], [4.815, 2.685, 16.356], [2.95, 0.311, 16.9], [2.537, 4.685, 11.531], [7.146, 2.436, 15.174], [0.316, 9.832, 15.226], [8.601, 4.683, 14.909], [1.66, 0.583, 14.908], [7.51, 3.604, 14.126], [5.295, 8.799, 15.151], [0.425, 9.428, 16.831], [1.519, 4.689, 18.906], [3.791, 9.018, 15.818], [10.033, 3.846, 17.086], [4.493, 1.536, 15.263], [1.937, 7.352, 11.666], [9.341, 10.488, 15.02], [8.88, 5.036, 16.768], [7.854, 0.698, 16.777], [8.802, 9.961, 18.646], [8.57, 2.17, 18.698], [9.46, 6.521, 16.97], [0.597, 7.373, 12.886], [6.376, 9.738, 15.949], [6.56, 1.822, 20.124], [7.985, 2.75, 12.659]]}, "run_times": ["melt and quench of 2 cells with the learned potential PET-MAD, 64 runs (169 atoms): 3,159 to 12,857 s each on 4 vCPUs (AMD EPYC, Intel Xeon).", "r²SCAN relaxation, 128 runs (169 atoms): 112 to 1,063 s each on 16 vCPUs (AMD EPYC, Intel Xeon).", "HSE06 single point, 4 runs (169 atoms): 953 to 1,256 s each on 16 vCPUs (AMD EPYC, Intel Xeon)."]}